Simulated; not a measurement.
{"formula": "PtIn6Ge2O9", "space_group": "Fm-3m", "property": "electronic permittivity and Born charges", "method": {"name": "HSE06 perturbation theory, with the ions held, on the structure from r²SCAN", "program": "dft", "known_error": "In our tests of HSE06 on 19 crystals without moments, the electronic permittivity was typically 2% from the measured one, and at worst 35% too low."}, "notes": ["The indices and the reflectance, at normal incidence, hold well below the gap and above the vibrations, and the polarisability is by Clausius and Mossotti's relation.", "Tensors have x along a and y in the plane of a and b, and a Born tensor is that of the atom at its site's listed position, with a row for each direction of the field. An element's sites are numbered in the structure's order.", "The structure's stability wasn't tested in HSE06.", "The values leave out spin–orbit coupling.", "The remaining notes are on the crystal's structure and ground state.", "The gap of an oxide of Zn, Cd, In or tetravalent Sn in r²SCAN is often half the real one."], "structure": {"cell": {"a": 10.1}, "sites": [["Pt", "4a", 0, 0, 0], ["In", "24e", 0.2615, 0, 0], ["Ge", "8c", 0.25, 0.25, 0.25], ["O", "4b", 0.5, 0.5, 0.5], ["O", "32f", 0.3504, 0.3504, 0.3504]], "relaxed_in": "r²SCAN", "starting_structure": "a measured one from the Crystallography Open Database"}, "values": {"electronic_permittivity": 5.99, "refractive_index": 2.45, "principal_refractive_indices": [2.447, 2.447, 2.447], "birefringence": 0.0, "reflectance_below_the_gap": 0.176, "electronic_polarisability_Å3_per_formula_unit": 38.4, "electronic_permittivity_tensor": [[5.99, 0, 0], [0, 5.99, 0], [0, 0, 5.99]], "born_charges_e": [{"site": "Pt", "mean": -2.15}, {"site": "In", "mean": 3.35, "tensor": [[4.06, 0, 0], [0, 2.99, 0], [0, 0, 2.99]]}, {"site": "Ge", "mean": 3.21}, {"site": "O1", "mean": -3.09}, {"site": "O2", "mean": -2.66, "tensor": [[-2.66, 0.09, 0.09], [0.09, -2.66, 0.09], [0.09, 0.09, -2.66]]}]}, "ground_state": {"method": "r²SCAN", "program": "dft", "energy_above_hull_meV_per_atom": 0, "magnetic_order": "none"}, "run_times": {"this_property": ["HSE06 single point (18 atoms, 16 k-points): 27 s on 16 vCPUs (AMD EPYC).", "HSE06 DFPT permittivity and Born charges with their ground state, 2 runs (18 atoms, 2×2×2 k-mesh for the exact exchange in that response): 15 min (4×4×4 k-mesh, 6×6×6 k-mesh for the field's response in a reduced basis) and 18 min (16 k-points, 32-point k-mesh for the field's response in a reduced basis) on 16 vCPUs.", "Together these used 9.0 vCPU-hours."]}}